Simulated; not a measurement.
{"formula": "Li5SbSe4", "space_group": "Immm", "property": "orbital make-up of the electronic states", "method": {"name": "r²SCAN, with Löwdin's projections of the states", "program": "our DFT code", "known_error": "In our tests on 61 crystals, our DFT code and VASP agreed within 0.05 eV on a centre and 1 point on a share nine times in ten, but another choice of orbitals often changes a share by 10 to 60% of itself, and typically moves a centre by 0.1 eV, or by 0.3 for an early metal's d and 0.7 for a metal's p."}, "notes": ["Our DFT code projects the states on free atoms' orbitals, made orthogonal by Löwdin's method, and our own script averages over energy, so counts and shares are approximate.", "A shell's centre is the mean energy of the middle 80% of its filled states, over all its element's atoms, and its marks are the means around their 10% and 90% points. Its count includes its share of the bonds, so a formally empty shell has one too.", "Energies are from the valence-band top, and states are counted down to −17 eV. A shell may have gaps between its marks, so its centre is a mean and needn't be a level. Weight in a distant band can pull a mark far out, and the centre too.", "The shares of the highest filled and the lowest empty state are means over any states that are degenerate with them. Those within 0.3 eV can differ, since a flatter band nearby can outweigh that state.", "The rest of the states lies in shells that aren't named, such as most elements' outer s, or in no orbital, as between the atoms. Most metals' empty p shells aren't projected on, so their neighbours' counts and shares take in part of that weight.", "These states are calculated without spin–orbit coupling, which would split Sb 5p and Se 4p.", "The remaining notes are on the crystal's structure and ground state.", "The gap in r²SCAN is typically 20 to 30% too narrow, by our tests."], "values": {"filled_shells": {"Sb 5s": {"electrons_per_atom": 1.9, "centre_eV": -8.23, "lower_mark_eV": -12.3, "upper_mark_eV": -0.8}, "Sb 5p": {"electrons_per_atom": 2.4, "centre_eV": null, "lower_mark_eV": null, "upper_mark_eV": -2.6}, "Se 4p": {"electrons_per_atom": 5.1, "centre_eV": -2.46, "lower_mark_eV": -4.3, "upper_mark_eV": -1.2}}, "shares_within_0.3_eV_of_the_valence_band_top_percent": {"Se 4p": 76, "Sb 5s": 17, "Sb 5p": 2, "the rest": 5}, "shares_within_0.3_eV_of_the_conduction_band_bottom_percent": {"Sb 5p": 53, "Se 4p": 17, "the rest": 30}, "shares_of_the_highest_filled_state_percent": {"Se 4p": 79, "Sb 5s": 17, "Sb 5p": 1, "the rest": 3}, "shares_of_the_lowest_empty_state_percent": {"Sb 5p": 53, "Se 4p": 11, "the rest": 36}}, "structure": {"cell": {"a": 4.084, "b": 7.508, "c": 13.882}, "sites": [["Li", "2a", 0, 0, 0], ["Li", "8l", 0, 0.2059, 0.3207], ["Sb", "2d", 0.5, 0, 0.5], ["Se", "4h", 0, 0.2688, 0.5], ["Se", "4j", 0.5, 0, 0.2872]], "relaxed_in": "r²SCAN", "starting_structure": "a calculated one from the Alexandria database"}, "ground_state": {"method": "r²SCAN", "program": "our DFT code", "energy_above_hull_meV_per_atom": 58, "magnetic_order": "none"}, "notes_on_the_results": {"notes": ["Part of Sb 5p lies far down, among the s bands, which pull its lower mark down to −10.5 eV, and can pull its centre too, which comes out at −4.43 eV, so neither is given as a value."]}, "run_times": {"this_property": ["Our DFT code, r²SCAN single point with density of states (10 atoms, 7×7×7 k-mesh, 14×14×14 k-mesh for the density of states): 44 s on 16 vCPUs (Intel Xeon)."]}}